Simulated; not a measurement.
{"material": "amorphous Si₀.₆Ga₀.₄O₁.₈ on 4H-SiC", "family": "amorphous insulators on GaN and silicon carbide", "design": {"channel": "4H-SiC", "host": "Si", "guest": "Ga", "share": 0.4, "nitrogen": 0}, "what": "one cell of amorphous Si₀.₆Ga₀.₄O₁.₈", "formula": "Ga16O72Si24", "method": "Quenched from the melt with the learned potential PET-MAD, which also gave the vibrations, and relaxed with its cell in r²SCAN (our DFT code). The gap with vibrations is from one snapshot, so its difference from the gap at rest is noisy. A gap is at Γ. It passes over one filled level for every 20 anions, and up to as many empty ones that are spread over fewer than ten atoms. The optical permittivity is from r²SCAN in VASP.", "check_against_measurements": {"summary": "Barriers for holes were compared with 18 photoemission values from three groups, mostly of simple oxides on GaN. A change of insulator within one group's values was 0.63 eV off, against 1.03 eV for predicting no change, but among the metal oxides alone it was hardly better than predicting no change. Barriers for electrons failed the same check (1.6 eV off, no better than no change), and oxynitrides, the interface's own dipole and the other properties are unchecked.", "properties": {"barrier for holes": {"bar": "missed, with an error in a change of 0.63 eV, where 0.5 was allowed and predicting no change gives 1.03", "least_change_taken_as_resolved": "0.65 eV"}}, "failed": {"barrier for electrons": "an error in a change of 1.63 eV, against a bar of 0.50 and 1.60 for predicting no change"}}, "known_limit": "Against 12 measured cases on GaN and SiC, ten of this method's conduction edges were within about 0.8 eV, as often high as low. MgO's was about 3 eV too low, and that of an oxide of Al and Ti 1.5 eV too high. So a change in the barrier for electrons between insulators was no better than predicting none.", "caveats": ["By our own rule, a cell is partly crystallised if its cations' strongest Bragg peak is over half a perfect crystal's. Glassy ones have 0.15 to 0.4 of it, and some lie between.", "The hybrid's gaps of these glasses can miss those of real films by about 2 eV either way. Silica's is 9.9 eV against a measured 8.9 (Afanas'ev and Stesmans, 2000), and MgO's barriers on GaN are 2.3 eV for holes and 0.1 for electrons, against a measured 1.2 and 2.8 (Supardan and colleagues, 2019)."], "quench_ps": 13.8, "partly_crystallised": false, "density_g_cm3": 2.993, "optical_permittivity_zz": 2.432, "gap_ev": {"r2scan": 3.931, "hse06": 5.135, "dielectric_dependent_pbe0": 7.601, "dielectric_dependent_pbe0_with_vibrations": 7.271}, "cations": {"Ga": {"anions_around": 4.125, "median_bond_angstrom": 1.859}, "Si": {"anions_around": 4.0, "median_bond_angstrom": 1.622}}, "largest_force_left_ev_angstrom": 0.022, "structure_from_learned_potential": {"lattice_angstrom": [[11.76, 0.0, 0.0], [0.0, 11.76, 0.0], [0.0, 0.0, 11.76]], "sites_fractional": [["O", 0.2476, 0.241, 0.3079], ["O", 0.546, 0.8201, 0.2312], ["O", 0.6907, 0.1902, 0.0658], ["Si", 0.5002, 0.9681, 0.5674], ["O", 0.4002, 0.3799, 0.1331], ["Si", 0.1589, 0.9762, 0.9761], ["Si", 0.2585, 0.6127, 0.2642], ["O", 0.4758, 0.6647, 0.3712], ["Si", 0.2444, 0.9659, 0.5903], ["O", 0.2077, 0.349, 0.5287], ["O", 0.2446, 0.7252, 0.7516], ["O", 0.6465, 0.2562, 0.4633], ["O", 0.4606, 0.1389, 0.8197], ["O", 0.2037, 0.8684, 0.5032], ["O", 0.9518, 0.4948, 0.1893], ["Si", 0.4338, 0.7611, 0.2795], ["Ga", 0.0329, 0.2004, 0.0086], ["Si", 0.6595, 0.9443, 0.9557], ["O", 0.4179, 0.3267, 0.6739], ["Si", 0.0611, 0.5332, 0.1168], ["O", 0.3538, 0.6869, 0.1926], ["Ga", 0.6746, 0.5868, 0.6424], ["Ga", 0.3919, 0.3122, 0.2727], ["Si", 0.6873, 0.6913, 0.878], ["O", 0.836, 0.5764, 0.6469], ["O", 0.7018, 0.8548, 0.3992], ["O", 0.9007, 0.2604, 0.0531], ["O", 0.0231, 0.4785, 0.497], ["Ga", 0.4231, 0.0628, 0.9609], ["O", 0.7631, 0.835, 0.1894], ["O", 0.0881, 0.314, 0.9049], ["O", 0.8128, 0.4411, 0.4045], ["Ga", 0.266, 0.2228, 0.4698], ["O", 0.4929, 0.0184, 0.4408], ["O", 0.5626, 0.074, 0.6344], ["O", 0.3957, 0.5515, 0.7219], ["Si", 0.5876, 0.1116, 0.7621], ["O", 0.6624, 0.6623, 0.511], ["Ga", 0.8803, 0.4634, 0.5459], ["O", 0.6266, 0.6716, 0.7585], ["O", 0.5494, 0.4466, 0.3299], ["Ga", 0.8778, 0.723, 0.6957], ["O", 0.1659, 0.932, 0.7016], ["O", 0.7775, 0.9712, 0.0188], ["O", 0.227, 0.6805, 0.3816], ["Si", 0.8559, 0.8964, 0.1086], ["Si", 0.1218, 0.2072, 0.2545], ["Ga", 0.6817, 0.3671, 0.349], ["Ga", 0.9675, 0.7138, 0.9317], ["O", 0.8027, 0.8171, 0.6021], ["O", 0.1575, 0.9508, 0.1109], ["O", 0.3354, 0.3225, 0.9232], ["Si", 0.448, 0.4556, 0.6392], ["O", 0.5923, 0.4493, 0.6436], ["Si", 0.4528, 0.5303, 0.383], ["Si", 0.2204, 0.8184, 0.3784], ["O", 0.6624, 0.5848, 0.961], ["O", 0.1522, 0.4331, 0.0916], ["O", 0.5794, 0.8585, 0.5821], ["O", 0.0248, 0.5897, 0.996], ["O", 0.2855, 0.0147, 0.937], ["O", 0.0613, 0.0648, 0.9404], ["O", 0.1028, 0.0759, 0.2963], ["O", 0.1908, 0.548, 0.6313], ["Si", 0.6728, 0.4468, 0.9591], ["Ga", 0.586, 0.1151, 0.1473], ["O", 0.8124, 0.3447, 0.6256], ["O", 0.5465, 0.3856, 0.9533], ["O", 0.3327, 0.4997, 0.3118], ["O", 0.1365, 0.2061, 0.1203], ["O", 0.7309, 0.4101, 0.0767], ["Si", 0.0772, 0.963, 0.2222], ["O", 0.2314, 0.0911, 0.5393], ["Ga", 0.3401, 0.2473, 0.7799], ["O", 0.7856, 0.2985, 0.2481], ["Si", 0.2619, 0.588, 0.7423], ["O", 0.0182, 0.752, 0.7689], ["O", 0.1412, 0.6134, 0.1972], ["Si", 0.075, 0.2711, 0.7727], ["O", 0.5473, 0.9899, 0.0284], ["O", 0.1129, 0.8566, 0.3018], ["O", 0.8258, 0.7033, 0.8491], ["O", 0.7541, 0.4094, 0.8546], ["Si", 0.1235, 0.4382, 0.5818], ["O", 0.4254, 0.4974, 0.5123], ["O", 0.056, 0.3806, 0.6909], ["Ga", 0.6613, 0.3073, 0.6078], ["O", 0.9495, 0.2105, 0.7798], ["Si", 0.1463, 0.8182, 0.7763], ["O", 0.9432, 0.9711, 0.1862], ["O", 0.6473, 0.0195, 0.2533], ["O", 0.5254, 0.2127, 0.2584], ["O", 0.9337, 0.8111, 0.04], ["O", 0.2202, 0.529, 0.856], ["Si", 0.4421, 0.3222, 0.0185], ["Ga", 0.8242, 0.2982, 0.7784], ["Si", 0.7794, 0.2837, 0.1071], ["Ga", 0.5285, 0.1613, 0.4063], ["O", 0.347, 0.856, 0.3321], ["Ga", 0.9218, 0.3902, 0.2943], ["O", 0.028, 0.2844, 0.3166], ["O", 0.4127, 0.2659, 0.4333], ["O", 0.6503, 0.0169, 0.8374], ["O", 0.3776, 0.9456, 0.6257], ["O", 0.6708, 0.2221, 0.7428], ["Si", 0.6891, 0.7969, 0.5227], ["Ga", 0.2016, 0.414, 0.9519], ["O", 0.1954, 0.209, 0.7462], ["O", 0.4588, 0.1865, 0.0479], ["Si", 0.6632, 0.8846, 0.2705], ["O", 0.6446, 0.8098, 0.9336], ["O", 0.1384, 0.8535, 0.9095]]}, "structure_after_r2scan": {"lattice_angstrom": [[11.485, 0.141, 0.167], [0.141, 11.696, 0.227], [0.167, 0.227, 12.158]], "sites_fractional": [["O", 0.249, 0.236, 0.3062], ["O", 0.5488, 0.823, 0.2478], ["O", 0.6981, 0.1938, 0.0745], ["Si", 0.499, 0.968, 0.5679], ["O", 0.3954, 0.3831, 0.133], ["Si", 0.161, 0.9714, 0.9753], ["Si", 0.2588, 0.6155, 0.264], ["O", 0.4674, 0.6648, 0.3837], ["Si", 0.2336, 0.9604, 0.5797], ["O", 0.205, 0.3461, 0.5323], ["O", 0.246, 0.7266, 0.7473], ["O", 0.6482, 0.2587, 0.4639], ["O", 0.4639, 0.1435, 0.8321], ["O", 0.1844, 0.8648, 0.5002], ["O", 0.9516, 0.5094, 0.1949], ["Si", 0.4326, 0.7642, 0.2915], ["Ga", 0.0415, 0.2001, 0.0151], ["Si", 0.6592, 0.9408, 0.9552], ["O", 0.4195, 0.3273, 0.6802], ["Si", 0.0627, 0.5369, 0.116], ["O", 0.3605, 0.6936, 0.203], ["Ga", 0.6729, 0.5911, 0.6468], ["Ga", 0.3898, 0.3166, 0.2717], ["Si", 0.6804, 0.6906, 0.8742], ["O", 0.8377, 0.5738, 0.6521], ["O", 0.7153, 0.8552, 0.3977], ["O", 0.9136, 0.2635, 0.0751], ["O", 0.0277, 0.4898, 0.5045], ["Ga", 0.4237, 0.0659, 0.9706], ["O", 0.7663, 0.8321, 0.1889], ["O", 0.0832, 0.3137, 0.9047], ["O", 0.8189, 0.4414, 0.4062], ["Ga", 0.26, 0.2231, 0.4654], ["O", 0.5014, 0.0254, 0.4463], ["O", 0.5445, 0.0682, 0.6465], ["O", 0.4013, 0.5548, 0.7167], ["Si", 0.585, 0.1075, 0.763], ["O", 0.6698, 0.664, 0.5143], ["Ga", 0.8798, 0.4692, 0.5434], ["O", 0.6247, 0.6797, 0.7565], ["O", 0.5519, 0.4538, 0.3321], ["Ga", 0.8805, 0.7191, 0.6974], ["O", 0.1574, 0.9322, 0.6939], ["O", 0.7792, 0.9656, 0.0127], ["O", 0.2145, 0.6774, 0.3768], ["Si", 0.858, 0.8931, 0.1035], ["Si", 0.1276, 0.2038, 0.2458], ["Ga", 0.6854, 0.3743, 0.3548], ["Ga", 0.9627, 0.7123, 0.929], ["O", 0.8139, 0.8142, 0.597], ["O", 0.1609, 0.9376, 0.1061], ["O", 0.331, 0.3219, 0.9296], ["Si", 0.4488, 0.4553, 0.6382], ["O", 0.5953, 0.4512, 0.6376], ["Si", 0.4484, 0.5288, 0.3889], ["Si", 0.2073, 0.8166, 0.3798], ["O", 0.6509, 0.58, 0.9513], ["O", 0.1455, 0.4274, 0.0892], ["O", 0.5885, 0.862, 0.5798], ["O", 0.0279, 0.5898, 0.9955], ["O", 0.2895, 0.0139, 0.9371], ["O", 0.0596, 0.0645, 0.949], ["O", 0.1027, 0.0708, 0.2818], ["O", 0.1963, 0.5473, 0.6324], ["Si", 0.6703, 0.442, 0.9541], ["Ga", 0.5869, 0.1186, 0.1511], ["O", 0.8151, 0.3445, 0.6214], ["O", 0.5444, 0.3791, 0.9569], ["O", 0.3319, 0.4991, 0.3149], ["O", 0.1539, 0.2034, 0.1159], ["O", 0.7359, 0.4133, 0.0666], ["Si", 0.0764, 0.9592, 0.2133], ["O", 0.2202, 0.088, 0.5292], ["Ga", 0.3417, 0.2506, 0.7902], ["O", 0.783, 0.3117, 0.2476], ["Si", 0.2631, 0.589, 0.7388], ["O", 0.0174, 0.7537, 0.7739], ["O", 0.1523, 0.6121, 0.1848], ["Si", 0.0747, 0.2711, 0.7773], ["O", 0.5505, 0.9903, 0.0318], ["O", 0.1026, 0.854, 0.2994], ["O", 0.8234, 0.699, 0.8478], ["O", 0.7489, 0.403, 0.8493], ["Si", 0.1254, 0.4407, 0.5873], ["O", 0.4196, 0.4897, 0.5138], ["O", 0.0572, 0.3841, 0.6968], ["Ga", 0.6632, 0.3061, 0.6027], ["O", 0.9498, 0.2078, 0.7813], ["Si", 0.1456, 0.821, 0.7753], ["O", 0.9422, 0.9712, 0.1735], ["O", 0.6514, 0.0199, 0.2523], ["O", 0.5277, 0.2174, 0.2595], ["O", 0.9381, 0.8057, 0.0379], ["O", 0.2187, 0.5263, 0.8493], ["Si", 0.4353, 0.3218, 0.0234], ["Ga", 0.8205, 0.2953, 0.7701], ["Si", 0.7832, 0.289, 0.1126], ["Ga", 0.5311, 0.1683, 0.4049], ["O", 0.3382, 0.8578, 0.3391], ["Ga", 0.9228, 0.3931, 0.289], ["O", 0.0299, 0.2826, 0.3051], ["O", 0.4092, 0.2711, 0.4295], ["O", 0.6525, 0.0128, 0.8374], ["O", 0.3696, 0.932, 0.6081], ["O", 0.6713, 0.2149, 0.7326], ["Si", 0.7, 0.7983, 0.5205], ["Ga", 0.1913, 0.4168, 0.9505], ["O", 0.1993, 0.2075, 0.7531], ["O", 0.4543, 0.1847, 0.0583], ["Si", 0.67, 0.8847, 0.2746], ["O", 0.6406, 0.8071, 0.934], ["O", 0.143, 0.8565, 0.9028]]}, "run_times": ["r²SCAN and HSE06 on the channel's crystal in our DFT code (8 atoms): 8 s on 16 vCPUs (Intel Xeon).", "melt, quench and vibrations of the glass with PET-MAD, 6 runs (112 atoms): 2,393 to 4,398 s each on 4 vCPUs (AMD EPYC).", "r²SCAN relaxation of the glass in our DFT code, 6 runs (112 atoms): 117 to 2,294 s each on 16 vCPUs (AMD EPYC, Intel Xeon).", "levels of the glass in our DFT code, once with HSE06 and twice with dielectric-dependent PBE0, 6 runs (112 atoms): 257 to 358 s each on 16 vCPUs (AMD EPYC).", "melt and quench of the insulator on the channel with PET-MAD, 10 runs (292 atoms): 528 to 5,545 s each on 16 vCPUs (AMD EPYC, Intel Xeon).", "r²SCAN relaxation of the stack in our DFT code, 10 runs (388 atoms): 215 to 471 s each on 16 vCPUs (Intel Xeon)."]}